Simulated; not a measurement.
{"formula": "BaAg2O4", "space_group": "I4_1/a", "property": "effective masses", "method": {"name": "r²SCAN without spin–orbit coupling or phonons, as the bare bands' conductivity masses, averaged over each edge's carriers at 300 K", "program": "The DFT code and BoltzTraP2 26.3.1"}, "notes": ["A carrier's mass is the harmonic mean over directions.", "The distance to the next band is the least at one k-point, among the states within 0.1 eV of the edge.", "Coordinates of k are in the reciprocal axes of the conventional cell.", "The remaining notes are on the crystal's structure and ground state.", "In our tests on oxides and fluorides of Cu or Ag that is beyond divalent, the gap in r²SCAN was typically 45 to 65% narrower than HSE06's, which may itself be too wide."], "caution": "Some of these results are doubtful; see the notes after them.", "structure": {"origin_choice": 2, "cell": {"a": 6.41, "c": 10.29}, "sites": [["Ag", "8c", 0, 0, 0], ["Ba", "4b", 0, 0.25, 0.625], ["O", "16f", 0.1413, 0.0159, 0.8267]], "relaxed_in": "r²SCAN", "starting_structure": "a calculated one from the Open Quantum Materials Database"}, "values": {"electron_mass_mₑ": 9.7, "electron_masses_by_direction_mₑ": {"in the ab plane": 14, "along c": 6.0}, "electron_density_of_states_mass_mₑ": 10, "effective_density_of_conduction_states_at_300_K_per_cm3": 8.4e+20, "conduction_bottom_at": "near k = (0, 0, 0.53)", "distance_to_the_next_conduction_band_eV": 0.09, "hole_mass_mₑ": 5.7, "hole_masses_by_direction_mₑ": {"in the ab plane": 6.3, "along c": 4.9}, "hole_density_of_states_mass_mₑ": 13, "effective_density_of_valence_states_at_300_K_per_cm3": 1.2e+21, "valence_top_at": "near k = (0.42, 0.34, 0)", "distance_to_the_next_valence_band_eV": 0.0}, "ground_state": {"method": "r²SCAN", "program": "dft", "energy_above_hull_meV_per_atom": 0, "magnetic_order": "none"}, "notes_on_the_results": {"notes": ["The gap of these bands, 1.31 eV, is well under HSE06's with spin–orbit coupling, 2.46, so their edges may be other states than the real ones, or have other shapes."], "on_the_method": {"known_error": "We have no test on bands as narrow as its electrons' and holes', whose masses depend strongly on the functional, and whose real carriers often hop as small polarons."}}, "run_times": {"this_property": ["r²SCAN single point with band energies, 3 runs (14 atoms, 4×4×4 k-mesh): from 8 s (bands at 1 k-point) to 16 s (bands at 44 k-points) on 4 vCPUs (AMD EPYC), summing to 39 s.", "r²SCAN single point with band energies, 4 runs (14 atoms, 4×4×4 k-mesh): from 18 s (bands at 258 k-points) to 21 s (bands at 271 k-points) on 16 vCPUs (AMD EPYC), summing to 78 s.", "BoltzTraP2, band interpolation and Boltzmann transport (14 atoms, 6 bands, 572 irreducible k-points): 24 s on 4 vCPUs (AMD EPYC).", "Together these used 25 vCPU-minutes."]}}